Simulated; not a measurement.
{"formula": "Mo2C", "space_group": "Pbcn", "property": "an error bar on a formation energy", "method": {"name": "BEEF-vdW's ensemble, starting from the crystal as relaxed in r²SCAN", "program": "VASP 6.6.1", "settings": {"compare": "elements"}, "run_in": "BEEF-vdW", "as_run": ["Energies in BEEF-vdW, by VASP. Each spread is one standard deviation over its ensemble of functionals, with the structures and densities held.", "The crystal was relaxed again in BEEF-vdW, without spin, as its ground state had no moments, and its volume grew by 1.1%."], "by_quantity": ["formation energy: BEEF-vdW, with its ensemble's spread"], "in_general": "The crystal, its elements and competing phases are relaxed in BEEF-vdW, which has an ensemble of variants (Wellendorff et al., 2012). All variants are GGAs with the same dispersion, so their spread misses shared errors. Of our 124 nonmagnetic compounds, 65% had a measured enthalpy within one spread. BEEF-vdW's formation enthalpies averaged 0.18 eV per atom too shallow for insulators, 0.12 for carbides, nitrides and borides, and about right for intermetallics. VASP gives the energies, their parts, forces and stresses, and ASE makes the ensemble's members from the parts. Our own scripts step the structures to their minima, take differences between phases, and work out the members' spread and shares."}, "notes": ["Energies in BEEF-vdW, by VASP. Each spread is one standard deviation over its ensemble of functionals, with the structures and densities held.", "It wasn't set against any competing phase."], "values": {"formation_energy_in_BEEF-vdW_in_eV_per_atom": -0.113, "spread_of_the_formation_energy_over_BEEF-vdW's_ensemble_in_eV_per_atom": 0.129}, "structure": {"cell": {"a": 4.721, "b": 6.053, "c": 5.211}, "sites": [["Mo", "8d", 0.2456, 0.1223, 0.0797], ["C", "4c", 0, 0.3778, 0.25]], "relaxed_in": "r²SCAN", "starting_structure": "a calculated one from the Materials Project"}, "notes_on_the_results": {"notes": ["The crystal was relaxed again in BEEF-vdW, without spin, as its ground state had no moments, and its volume grew by 1.1%.", "Formation energy: −0.113 eV per atom, with a spread of 0.129, from bcc Mo (space group Im-3m) and graphite (space group P6_3/mmc)."], "on_the_method": {"uncertainty_of_the_calculation": {"formation energy": "0.13 eV per atom"}}}, "run_times": {"this_calculation": ["VASP, BEEF-vdW single point, 2 runs (12 atoms): 40 s (36 k-points, light settings) and 98 s (300 k-points) on 16 vCPUs.", "The learned potential PET-OMat, finite-difference Hessian to precondition DFT's relaxation, 2 runs (12 atoms): 9 to 12 s each on 4 vCPUs (Intel Xeon).", "VASP, BEEF-vdW relaxation, 2 runs (12 atoms): 5.5 min (300 k-points, 3 steps) and 6.3 min (144 k-points, 4 steps) on 16 vCPUs (AMD EPYC).", "VASP, BEEF-vdW single point with its error ensemble, 3 runs: from 14 s (1 atom, 19×19×19 k-mesh) to 4.3 min (12 atoms, 300 k-points) on 16 vCPUs, summing to 5.1 min.", "Together these used 5.1 vCPU-hours."]}}